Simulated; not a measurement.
{"material": "amorphous Ge₂₈Se₃₇S₃₅", "nominal_atomic_percent": {"Ge": 28.0, "S": 35.0, "Se": 37.0}, "how_its_cells_were_made": "A learned potential (a NEP) cooled 6 melts of about 100 atoms (starting temperature 1200 K) at 0.7 K/ps, under 0.3 GPa, and another, PET-MAD, annealed them. VASP, in r²SCAN+rVV10 without spin, then relaxed each glass's atoms and volume at 0 K. The melts were cooled under a load, which was chosen to bring six trial glasses near their measured densities. So fast a quench leaves more disorder than a real glass has, and the composition may really crystallise or unmix.", "cell": "Number 2 of 6. One cell's values scatter about the glass's.", "atoms_in_the_cell": {"Ge": 28, "S": 35, "Se": 37}, "structure": {"method": "A learned potential's quench, last relaxed in r²SCAN+rVV10 by our DFT code.", "cubic_cell_side_angstrom": 14.311, "positions_angstrom": {"Ge": [[11.57, 4.16, 1.13], [4.88, 13.66, 4.57], [1.1, 2.54, 2.97], [4.88, 5.88, 13.44], [3.96, 0.28, 11.61], [7.1, 4.49, 10.94], [4.11, 0.94, 8.17], [1.51, 2.48, 9.67], [9.26, 9.83, 7.49], [9.64, 2.57, 9.69], [3.36, 11.99, 7.28], [12.93, 3.11, 10.15], [3.02, 4.75, 3.18], [9.34, 1.67, 2.62], [7.28, 12.88, 2.11], [2.44, 11.59, 13.14], [5.78, 9.43, 7.28], [5.71, 6.92, 2.5], [8.94, 11.29, 10.7], [13.57, 7.34, 6.22], [2.19, 8.96, 6.26], [10.41, 7.34, 0.77], [7.61, 8.12, 10.01], [10.5, 4.15, 4.51], [3.09, 8.28, 13.03], [8.38, 9.36, 1.73], [11.51, 0.29, 11.32], [4.19, 13.87, 0.68]], "S": [[5.27, 7.93, 12.68], [7.21, 9.99, 11.16], [7.63, 9.47, 6.02], [2.44, 13.79, 8.21], [4.36, 8.75, 5.71], [9.52, 8.12, 8.87], [3.26, 12.19, 5.05], [11.14, 4.23, 9.48], [6.86, 12.67, 4.28], [14.21, 1.45, 1.42], [13.19, 13.13, 11.08], [5.09, 4.26, 11.91], [2.06, 13.28, 0.23], [0.99, 4.5, 4.07], [8.96, 11.79, 8.52], [5.43, 0.78, 9.99], [1.35, 7.06, 7.04], [12.62, 5.38, 6.7], [1.84, 10.49, 7.84], [11.98, 5.1, 3.11], [10.93, 2.02, 1.09], [9.97, 5.28, 0.06], [4.87, 1.09, 13.5], [12.24, 11.64, 10.04], [2.88, 9.89, 0.24], [1.95, 1.25, 11.5], [9.0, 8.69, 13.99], [12.44, 2.13, 12.13], [5.76, 7.75, 8.79], [6.15, 5.36, 0.93], [4.61, 3.69, 4.37], [13.18, 0.06, 2.54], [3.15, 2.95, 8.23], [10.56, 0.58, 9.33], [10.07, 13.84, 12.86]], "Se": [[5.16, 5.33, 5.7], [0.97, 9.7, 4.35], [11.62, 2.11, 5.12], [2.75, 3.25, 1.36], [8.16, 6.49, 11.64], [11.03, 10.46, 11.47], [8.25, 13.32, 11.76], [5.5, 11.61, 8.16], [10.46, 5.74, 6.28], [0.65, 10.66, 11.88], [3.37, 7.05, 2.93], [9.71, 7.86, 2.99], [12.76, 9.18, 7.49], [8.06, 2.59, 7.94], [6.91, 6.35, 4.49], [13.89, 1.61, 8.59], [10.0, 0.49, 4.58], [2.16, 9.09, 11.01], [8.44, 3.69, 3.47], [4.15, 0.72, 2.78], [9.23, 11.57, 1.93], [0.51, 4.5, 10.48], [8.45, 2.73, 11.74], [13.71, 4.47, 0.1], [5.64, 0.76, 6.37], [5.64, 12.02, 0.64], [13.87, 7.87, 3.92], [12.68, 7.98, 0.43], [2.53, 6.08, 13.71], [1.12, 1.12, 4.87], [13.2, 6.37, 13.13], [11.13, 10.02, 6.04], [7.69, 0.71, 1.24], [6.05, 9.22, 2.05], [4.08, 12.21, 11.54], [0.5, 13.48, 3.72], [6.98, 4.58, 8.56]]}}, "density": {"method": "The volume that VASP's r²SCAN+rVV10 gave after the learned potential's quench.", "known_error": "It was about 4% under the measured density in 32 chalcogenide glasses and films.", "g_per_cm3": 3.44}, "thermal_conductivity": {"method": "Calculated by the harmonic theory of Allen and Feldman, in r²SCAN+rVV10 without spin, by our plane-wave PAW DFT code. That relaxed the cell's atoms again at its volume, to 0.003 eV/Å, and found its force constants by perturbation theory, at 300 eV and Γ. They were interpolated to 4×4×4 wavevectors, with the long-ranged forces of the Born charges. A mode's diffusivity sums its couplings to the others by the heat flux, and we gave that sum's delta function a Gaussian's standard deviation of 0.52 meV, which is four spacings of the lower half of the modes. The modes have Bose–Einstein statistics, and the structure is frozen at every temperature. Anharmonicity, the long free paths of sound waves, any electrons' heat and a film's interfaces are left out.", "known_error": "It usually reads low, and it failed its check on changes. For about 35 chalcogenide glasses and films at room temperature, it gave a median of about 0.75 of the measured value, and 0.6 to 1.15 for eight in ten. Most bulk selenides read about 0.7, as did Ge₂Sb₂Te₅, the best-measured film, while one laboratory's films and two Te-rich glasses mostly read high. It followed the changes among bulk Ge–Ga–Se glasses, but among like tellurides it did worse than assuming none. Other temperatures are unchecked, and many such glasses soften or crystallise below 600 K.", "at_300_k_w_per_m_k": 0.14, "along_x_y_and_z_at_300_k_w_per_m_k": [0.154, 0.149, 0.116], "by_temperature_w_per_m_k": {"100 K": 0.117, "150 K": 0.128, "200 K": 0.134, "250 K": 0.137, "300 K": 0.14, "400 K": 0.142, "500 K": 0.143, "600 K": 0.144}}, "dielectric_response": {"method": "Perturbation theory in r²SCAN+rVV10 by our DFT code, on one shifted k-point, with the ions' part from the harmonic modes at Γ. One soft mode can dominate that part in a cell.", "known_error": "These weren't checked against measurements, and defect levels in a quenched cell's gap can inflate them. In 99 chalcogenide cells the electronic constant was a median 6% above that of a method in VASP, and the static one 9%.", "electronic_dielectric_constant": 5.05, "static_dielectric_constant": 6.53, "mean_born_charges_e": {"Ge": 2.43, "S": -1.24, "Se": -0.67}}, "run_times": ["r²SCAN+rVV10 relaxation, perturbation theory with a field and Allen–Feldman sums in our DFT code (100 atoms): 869 s on 16 vCPUs (AMD EPYC)."]}